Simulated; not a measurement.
{"formula": "BiNpO4", "space_group": "P4/mmm", "property": "magnetic ground state among collinear orders", "method": {"name": "r²SCAN", "program": "dft", "known_error": "On compounds of Ce, Yb and the actinides in our tests, it told rightly whether a magnet has a net moment or is an antiferromagnet in 29 of 41, and gave moments to 30 of 43 that have no magnetic order."}, "notes": ["The moments are spins alone, and a site's is that within a sphere whose radius is about 0.4 of its atom's shortest bond.", "The values with spin–orbit coupling rest on a further run, with no atom moved and the spins started along c. All the others leave it out. A small change in an actinide's spin doesn't show that the coupling matters little.", "A partly filled 5f shell has several states in r²SCAN, and a calculation can end in one that is up to 0.1 eV per atom above the lowest, with another gap and another ranking of the magnetic orders.", "The moments on neptunium are the spins alone, without the orbital moment, which opposes the spin and is usually as large or larger. The real moments on neptunium, and their order, may be quite different, or they may vanish.", "r²SCAN puts the filled 5f levels of neptunium too high and the empty ones too low, so the real gap may be much wider than r²SCAN's, as it was by 1.5 to 2 eV in our tests of three dioxides."], "caution": "Some of these results are doubtful; see the notes after them.", "structure": {"cell": {"a": 3.812, "c": 5.501}, "sites": [["Bi", "1a", 0, 0, 0], ["Np", "1d", 0.5, 0.5, 0.5], ["O", "4i", 0, 0.5, 0.2704]], "relaxed_in": "r²SCAN", "starting_structure": "a calculated one, made by putting other elements into a structure from the Materials Project or the Crystallography Open Database and relaxing it with the learned potential PET-OMat"}, "values": {"magnetic_order": "ferromagnetic", "kind_of_order_is_decided_in_this_method": false, "net_moment_μB_per_formula_unit": 2.0, "magnetisation_T": 0.29, "site_moments_μB": {"Np": 1.98, "O": -0.06}, "with_spin_orbit": {"sizes_of_spin_moments_μB": {"Np": 1.84}, "net_spin_moment_μB_per_formula_unit": 1.88}, "without_it_on_the_same_k_points": {"sizes_of_spin_moments_μB": {"Np": 1.98}, "net_spin_moment_μB_per_formula_unit": 2.0}, "list_of_orders": [{"order": "parallel spins", "energy_meV_per_magnetic_atom": 0}, {"order": "spins opposed in none of the Np–Np pairs at 3.81 Å and all at 5.50 Å", "energy_meV_per_magnetic_atom": 0.6}, {"order": "spins opposed in 1/4 of the Np–Np pairs at 3.81 Å and all at 5.50 Å", "energy_meV_per_magnetic_atom": 18.2}, {"order": "spins opposed in half of the Np–Np pairs at 3.81 Å and all at 5.50 Å", "energy_meV_per_magnetic_atom": 33}, {"order": "spins opposed in all of the Np–Np pairs at 3.81 Å and all at 5.50 Å", "energy_meV_per_magnetic_atom": 70}]}, "ground_state": {"method": "r²SCAN", "program": "dft", "energy_above_hull_meV_per_atom": 78}, "notes_on_the_results": {"notes": ["By their coarse meshes of k-points, the list's energies can be several meV off.", "The magnetic order is undecided, since the lowest states are too close to rank with confidence. One of them has opposed spins and no net moment, and the values are for another.", "This is the lowest state found from eight collinear starts. The list's distances and energies, per Np, are from rougher runs with fewer k-points, on the structure relaxed from parallel spins. With the full k-points, and relaxed only where that promised a gain, the best other state lies 0.8 meV per Np higher. The gap depends on the order: in r²SCAN and on the same k-points, another state, with opposed spins and no net moment, has a gap that is 0.06 eV wider. The list leaves out further states, from +37 up."]}}